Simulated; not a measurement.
{"formula": "PrOsPO", "space_group": "P4/nmm", "property": "electric field gradients and quadrupole couplings", "method": {"name": "r²SCAN", "program": "our DFT code", "known_error": "These runs use's own PAW data, which differ from the ground state's."}, "notes": ["The gradients are for atoms at rest. Vzz is the tensor's principal value of largest size. A coupling is the size of eQVzz/h, for the isotope's tabulated quadrupole moment Q (Stone, IAEA, INDC(NDS)-0833, 2021).", "Spin–orbit coupling is left out, which can move the gradients at and beside Os. In our tests it moved some heavy elements' by next to nothing, and Bi's in Bi₂Se₃ by over half.", "We haven't compared a gradient at Os with measurement, so the known error doesn't cover it.", "In our tests on five metals of lanthanides with 4f in the core, each relaxed in both codes, our DFT code's and VASP's gradients at atoms other than the lanthanide and Pt differed by up to a quarter, and small ones and their asymmetries by more.", "Any hyperfine field from the 4f moments of Pr is left out.", "The remaining notes are on the crystal's structure and ground state.", "Pr is calculated as trivalent, with its 4f electrons held in the core, so their moment and levels are left out. Its PAW file is pslibrary's, regenerated with an added f projector that was set by agreement with VASP.", "The ground state's values with spin–orbit coupling are our DFT code's without it, plus the changes that VASP finds in r²SCAN, since our DFT code can't add it with our PAW files that hold 4f electrons in the core."], "caution": "Some of these results are doubtful; see the notes after them.", "structure": {"origin_choice": 2, "cell": {"a": 4.047, "c": 8.387}, "sites": [["Pr", "2c", 0.25, 0.25, 0.3562], ["Os", "2a", 0.75, 0.25, 0], ["P", "2c", 0.25, 0.25, 0.8595], ["O", "2b", 0.75, 0.25, 0.5]], "relaxed_in": "r²SCAN", "starting_structure": "a calculated one from the Materials Project"}, "values": {"sites": {"Pr": {"Vzz_1e21_V_per_m2": null}, "Os": {"Vzz_1e21_V_per_m2": 21.9, "asymmetry": 0.0, "Vzz_axis": "along c", "isotope": "189Os", "quadrupole_coupling_size_MHz": 455, "highest_NQR_line_MHz": 228}, "P": {"Vzz_1e21_V_per_m2": -3.55, "asymmetry": 0.0}, "O": {"Vzz_1e21_V_per_m2": 0.81, "asymmetry": 0.0, "isotope": "17O", "quadrupole_coupling_size_MHz": 0.501, "highest_NQR_line_MHz": 0.15}}}, "ground_state": {"method": "r²SCAN", "program": "our DFT code", "energy_above_hull_meV_per_atom": 0, "magnetic_order_without_4f_moments": "none"}, "notes_on_the_results": {"notes": ["In 10²¹ V/m², Vzz comes out as +3.43 (asymmetry 0.00) at Pr. That isn't given as a value, since the 4f electrons are frozen as a round shell, which leaves out their own gradient.", "By Löwdin's projections in our DFT code, Os's d orbitals hold 7.28 electrons, and dxy + dx²−y² − (dxz + dyz)/2 − dz² is −0.31, with z along the axis of Vzz. These counts move charge from anions to cations, so they compare only between sites with like neighbours, and to about 0.03 electron. A positive imbalance makes Vzz more positive, but uneven p orbitals, which aren't counted, often outweigh it.", "At P and O, a coarser mesh of k-points may change the gradient by up to a quarter, or by 0.04 × 10²¹ V/m² where it is small."]}, "run_times": {"this_property": ["Our DFT code, r²SCAN single point with electric field gradients (8 atoms, 2,744 k-points): 62 s on 4 vCPUs (Intel Xeon).", "Our DFT code, r²SCAN single point with electric field gradients on a coarser k-mesh as a check (8 atoms, 1,280 k-points): 17 s on 4 vCPUs (Intel Xeon).", "Our DFT code, r²SCAN single point (8 atoms, 576 k-points): 11 s on 4 vCPUs (AMD EPYC).", "Together these used 6.0 vCPU-minutes."]}}